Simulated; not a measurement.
{"formula": "Ca2Ge3O8", "space_group": "C2/m", "property": "refractive index and optical absorption", "method": {"name": "r²SCAN by independent particles, moved to HSE06's gap, without excitons, local fields, phonons or spin–orbit coupling", "program": "dft", "known_error": "In our tests on 54 crystals with direct gaps over 1.2 eV, it missed the refractive index measured below the gap by 3% on average, while Abbe numbers were about a quarter too high, and absorption near the edge was often only half the measured."}, "notes": ["The remaining notes are on the crystal's structure and ground state.", "The gap in r²SCAN is typically 20 to 30% too narrow, by our tests."], "structure": {"cell": {"a": 11.14, "b": 5.88, "c": 4.92, "beta": 110.15}, "sites": [["Ca", "4i", 0.2771, 0, 0.8355], ["Ge", "2a", 0, 0, 0], ["Ge", "4h", 0, 0.2641, 0.5], ["O", "4i", 0.0972, 0, 0.4031], ["O", "4i", 0.3949, 0, 0.5389], ["O", "8j", 0.0983, 0.2205, 0.8898]], "relaxed_in": "r²SCAN", "starting_structure": "a calculated one from the Open Quantum Materials Database"}, "values": {"refractive_index_at_long_wavelengths": 1.81, "electronic_permittivity": 3.27, "refractive_index_at_589_nm": 1.83, "refractive_index_at_589_nm_by_polarisation": {"at 5° from a": 1.81, "nearly perpendicular to the ab plane": 1.83, "along b": 1.84}, "birefringence_at_long_wavelengths": 0.03, "birefringence_at_589_nm": 0.031, "abbe_number": 54, "onset_of_direct_absorption_at_1_per_μm_eV": 5.46, "onset_above_band_gap_eV": 0.4, "onset_of_direct_absorption_at_10_per_μm_eV": 6.37, "direct_absorption_at_589_nm_per_μm": 0, "efficiency_of_an_ideal_solar_cell_0.5_μm_thick_by_direct_absorption_percent": 0.0}, "ground_state": {"method": "r²SCAN", "program": "dft", "energy_above_hull_meV_per_atom": 18, "magnetic_order": "none"}, "notes_on_the_results": {"notes": ["Every transition is moved up by 1.15 eV, which makes the least direct gap 5.38 eV, as in HSE06. The band gap in HSE06 is 5.06 eV, and without phonons nothing is absorbed between the two.", "The transition across r²SCAN's least direct gap, at Γ, is allowed: its Kane energy 2|p|²/m is 1.3 eV, as a mean over polarisations.", "Some polarisation reaches 1 per μm at 5.39 eV, and at 5.64 eV all of them do, a spread of 0.25 eV.", "Up to 12 eV, the mean ε₂, smoothed, has a peak of 5.3 at 11.0 eV.", "The onsets share the error of HSE06's gap. In our tests on crystals other than halides to which it gave 4 to 6 eV, HSE06 missed 14 measured band gaps by 0.4 eV on average, nearly always too narrow, and 28 edges of absorption by as much, either way."]}, "run_times": {"this_property": ["HSE06 single point with band energies (13 atoms, 32 k-points, bands at 4 k-points): 46 s on 16 vCPUs (AMD EPYC).", "r²SCAN single point with independent-particle optics, 2 runs (13 atoms, 120 k-points): 8 s (1 k-point for the optics, 32 empty bands) and 2.4 min (46 empty bands) on 4 vCPUs (AMD EPYC).", "Together these used 22 vCPU-minutes."]}}